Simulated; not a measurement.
{"material": "bilayer CoPS₃", "family": "van der Waals bilayers", "design": {"layer": "CoPS3"}, "joint": "bilayer CoPS₃", "method": "Two layers in vacuum, at 0 K, with their atoms and lattice relaxed in r²SCAN+rVV10 (PAW, 500 eV, and 700 eV for the lattice). They are also pressed up to 1.2 Å closer and relaxed again, and the lower minimum is kept. Stiffnesses are those between the layers' centres of mass, with each plane of atoms free to move as a whole, and that for shear is the mean of two directions. The parted layers keep the joint's lattice. Where a crystal has two unlike gaps that alternate, only one is calculated. What is given for one layer is the bottom one's, and the top one may differ. A gap under 0.05 eV is given as 0. None is given unless r²SCAN+rVV10's runs agree in each atom's moment and in the direct gap at the zone's centre, and HSE06 keeps the atoms' spins. The starting state of the spins was picked, and needn't be the lowest, or the real crystal's. No other spin state of the atoms, magnetic order, stacking or charge-density wave is sought. The band gaps weren't checked against measurements.", "check_against_measurements": {"summary": "Against the shear modes of few-layer graphene, hBN and 18 stacks of chalcogenides, measured by Raman scattering or pump and probe, the mean shear stiffness was 38% off in a change between two of them, and it met the check's bar only without Bi₂Te₃ (Zhao et al., 2014), which had been set aside beforehand. It was too low in every case, and by 26 to 62% in the tellurides, among them MnBi₂Te₄ (Bartram et al., 2022), the only magnet or ternary, and one crystal's softer direction was threefold off (Froehlicher et al., 2017). Against breathing modes the normal stiffness was too low in 17 of 20 crystals, and most of its error is from Bi₂Te₃ and MnBi₂Te₄, whose measurements others contradict. The gap was 0.15 Å wider on average than 26 bulk crystals' (Crystallography Open Database), or 0.08 Å without the four whose outermost atoms are pnictogens. The work of separation missed its bar, and at 0.19 J/m² off in a change did no better than predicting none.", "properties": {"shear stiffness": {"bar": "met", "least_change_taken_as_resolved": "40%"}, "normal stiffness": {"bar": "missed, with an error in a change of 76% on all 20 crystals, against a bar of 28%, and 104% for predicting no change", "least_change_taken_as_resolved": "80%"}, "gap between the layers": {"bar": "missed, with an error in a change of 0.33 Å, against a bar of 0.15, and 0.64 for predicting no change", "least_change_taken_as_resolved": "0.35 Å"}}, "failed": {"work of separation": "an error in a change of 0.19 J/m², against a bar of 0.10 and 0.19 for predicting no change"}}, "caution": "Some of these results are doubtful; see the notes after them.", "start": "The layers began as they lie in a library's structure of the crystal, which a learned potential had relaxed, or had left as listed if it hardly moved it. Their gap began at 3.71 Å. Once relaxed, they were pressed 1.2 Å closer and relaxed again, which led to the same energy, within 0.002 J/m².", "spins": "Each layer of the joint began with 1 of its 2 magnetic atoms reversed. Every magnetic atom began in high spin, with 3 μB, and the lattice 2.2% wider than the library's. In the relaxed bilayer the magnetic atoms' moments, by Hirshfeld's division, have sizes of 2.42 μB on Co. The cell's net moment is 0.00 μB.", "k_mesh": [11, 11], "values": {"normal_stiffness_GPa_per_nm": 59.0, "breathing_mode_per_cm": 40.2, "breathing_mode_share_of_rigid_motion": 1.0, "shear_stiffness_GPa_per_nm": 13.5, "shear_modes_per_cm": [18.5, 19.9], "gap_between_outermost_nuclei_angstrom": 3.271, "nearest_atoms": "S–P", "nearest_distance_angstrom": 3.71, "work_of_separation_J_per_m2": 0.278, "rigid_pull_angstrom_and_J_per_m2": [[-0.3575, 0.0605], [-0.1775, 0.0121], [0.0025, 0.0], [0.1825, 0.0086], [0.3625, 0.0279], [0.5425, 0.0518], [0.7225, 0.0767], [0.9025, 0.1005], [1.0825, 0.1222]], "one_layer_as_it_lies_in_the_joint": {"method": "HSE06 without spin–orbit coupling", "band_gap_eV": 2.88}, "bilayer": {"method": "HSE06 without spin–orbit coupling", "band_gap_eV": 2.8}}, "structure_before_relaxing": {"lattice_angstrom": [[5.8966, 0.0, 0.0], [-2.9475, 5.107, 0.0], [0.0, 0.0, 25.92]], "symbols": ["Co", "Co", "S", "S", "S", "S", "S", "S", "P", "P", "Co", "Co", "S", "S", "S", "S", "S", "S", "P", "P"], "positions_angstrom": [[3.442, 2.556, 9.669], [0.493, 4.259, 9.669], [-0.552, 2.665, 8.238], [-1.409, 4.149, 11.1], [2.585, 0.854, 8.238], [2.398, 4.153, 8.233], [1.537, 2.662, 11.105], [4.298, 0.854, 11.1], [0.495, 0.857, 8.587], [0.491, 0.85, 10.75], [-1.468, 4.264, 16.251], [4.427, 0.859, 16.251], [0.434, 4.373, 14.82], [2.525, 0.75, 17.682], [3.571, 2.562, 14.82], [0.435, 0.753, 14.815], [2.523, 4.37, 17.687], [-0.612, 2.561, 17.682], [1.481, 2.565, 15.17], [1.477, 2.558, 17.333]], "layer": [0, 0, 0, 0, 0, 0, 0, 0, 0, 0, 1, 1, 1, 1, 1, 1, 1, 1, 1, 1], "starting_moments_muB": [3.0, -3.0, 0.0, 0.0, 0.0, 0.0, 0.0, 0.0, 0.0, 0.0, 3.0, -3.0, 0.0, 0.0, 0.0, 0.0, 0.0, 0.0, 0.0, 0.0]}, "structure": {"lattice_angstrom": [[5.8931, -0.0008, 0.0], [-2.9465, 5.1036, 0.0], [0.0, 0.0, 25.92]], "symbols": ["Co", "Co", "S", "S", "S", "S", "S", "S", "P", "P", "Co", "Co", "S", "S", "S", "S", "S", "S", "P", "P"], "positions_angstrom": [[3.442, 2.553, 9.793], [0.49, 4.257, 9.793], [-0.5, 2.573, 8.263], [-1.459, 4.23, 11.323], [2.479, 0.853, 8.263], [2.445, 4.235, 8.263], [1.487, 2.575, 11.321], [4.393, 0.851, 11.323], [0.492, 0.852, 8.714], [0.49, 0.849, 10.884], [-1.466, 4.259, 16.125], [4.422, 0.859, 16.125], [0.483, 4.286, 14.594], [2.471, 0.839, 17.655], [3.47, 2.561, 14.594], [0.484, 0.838, 14.596], [2.472, 4.28, 17.654], [-0.508, 2.559, 17.655], [1.48, 2.564, 15.033], [1.478, 2.56, 17.204]], "layer": [0, 0, 0, 0, 0, 0, 0, 0, 0, 0, 1, 1, 1, 1, 1, 1, 1, 1, 1, 1], "moments_muB": [2.42, -2.42, 0.0, 0.0, 0.0, 0.0, 0.0, 0.0, 0.0, 0.0, 2.42, -2.42, 0.0, 0.0, 0.0, 0.0, 0.0, 0.0, 0.0, 0.0]}, "notes_on_the_results": {"warnings": ["The band gaps are those of this static order of the spins, and the bilayer's can depend strongly on the order between its layers. r²SCAN and HSE06 can give ordered moments, and with them a gap, to a crystal that is really a metal."]}, "run_times": ["r²SCAN+rVV10 relaxation of the lattice in the DFT code, 2 runs (20 atoms): 201 to 575 s each on 32 vCPUs (AMD EPYC, Intel Xeon).", "r²SCAN+rVV10 relaxation, 3 runs (10 to 20 atoms): 28 to 51 s each on 32 vCPUs (AMD EPYC).", "r²SCAN+rVV10 single points, 66 runs (20 atoms): 18 to 177 s each on 32 vCPUs (AMD EPYC, Intel Xeon).", "r²SCAN+rVV10 and HSE06 band edges (10 atoms): 176 s on 16 vCPUs (Intel Xeon).", "r²SCAN+rVV10 and HSE06 band edges (20 atoms): 555 s on 32 vCPUs (Intel Xeon)."]}